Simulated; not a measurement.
{"formula": "Sr3Ag5In6", "space_group": "Pmmn", "property": "relaxed structure and formation energy", "method": {"name": "r²SCAN", "program": "dft", "known_error": "On alloys and other crystals with few anions or none in our tests, it missed measured formation enthalpies by 0.05 eV per atom and volumes by 1.5% on average. Its competing phases and elements may have used any of our builds. Put on one zero, their energies agreed within 0.13 meV per atom in nine of ten, but about one magnetic run in fifty ended in another state."}, "notes": ["A learned potential took the relaxation's first steps, and DFT finished it. No distortion of lower symmetry was looked for, except any that an order of spins or orbitals brings, so the crystal may be unstable against one.", "The hull is built from a list of measured and predicted phases of these elements, in the same method. Most of those were relaxed by a learned potential and then loosely by DFT, which in a few left the potential's cell as it was.", "In our tests the cohesive energies of 22 transition metals missed by 0.4 eV per atom on average, and a compound carries its elements' errors in proportion.", "The states at the Fermi level are averaged over about 0.1 eV.", "A label such as Sr1 counts that element's sites, in the structure's order.", "The formation energy is relative to fcc Sr (ferromagnetic in r²SCAN, unlike the real metal; the moments lower that metal by about 8 meV per Sr atom), fcc Ag and tetragonal In.", "Our list of phases has no other structure of this formula, so none was compared."], "values": {"formation_energy_eV_per_atom": -0.368, "energy_above_hull_meV_per_atom": 31, "cohesive_energy_eV_per_atom": 2.81, "band_gap_eV": 0.0, "states_at_fermi_level_per_eV_per_atom": 0.39, "unenhanced_sommerfeld_coefficient_mJ_per_K2_per_mol_of_atoms": 0.93, "density_g_per_cm3": 7.13, "volume_Å3_per_atom": 24.82, "magnetic_order": "none", "dimensions_of_bonding": 3, "is_polar": false, "nearest_neighbours_Å": {"Ag–In": 2.86, "Ag–Ag": 2.94, "Sr–Ag": 3.3}, "neighbours": {"Sr1": "6 Ag (2 at 3.35 and 4 at 3.51 Å) and 10 In at 3.59 to 4.04 Å", "Sr2": "6 Ag (2 at 3.30, 2 at 3.43 and 2 at 3.67 Å) and 8 In at 3.35 to 3.57 Å", "Ag1": "2 Ag at 2.94 Å, 6 In (2 at 2.97, 2 at 3.03 and 2 at 3.16 Å) and 4 Sr at 3.67 Å", "Ag2": "5 In (2 at 2.88, 2 at 2.89 and 1 at 2.94 Å), 2 Ag at 2.94 and 3.26 Å and 3 Sr (1 at 3.35 and 2 at 3.43 Å)", "Ag3": "5 In at 2.86 to 3.02 Å and 4 Sr (2 at 3.30 and 2 at 3.51 Å)", "In1": "6 Ag (4 at 2.89 and 2 at 3.16 Å), 2 In at 3.06 Å and 4 Sr (2 at 3.35 and 2 at 4.04 Å) [1 more In at 3.99 Å]", "In2": "4 Ag (2 at 2.88 and 2 at 3.03 Å), 4 In at 3.17 Å and 4 Sr (2 at 3.53 and 2 at 3.91 Å)", "In3": "4 Ag (2 at 2.86, 1 at 2.97 and 1 at 3.02 Å), 2 In at 3.17 Å and 4 Sr (2 at 3.41, 1 at 3.45 and 1 at 3.59 Å)", "In4": "4 Ag (1 at 2.87, 2 at 2.88 and 1 at 2.94 Å), 1 In at 3.06 Å and 5 Sr (2 at 3.44, 1 at 3.57 and 2 at 3.80 Å) [2 more In at 3.57 Å]"}, "lowest_mixture_of_other_formulas": [{"formula": "SrIn2", "space_group": "P6_3/mmc", "share_of_atoms": 0.643, "formation_energy_eV_per_atom": -0.621, "structure_is_from": "the Materials Project"}, {"formula": "Ag", "share_of_atoms": 0.357}], "energy_above_that_mixture_meV_per_atom": 31}, "structure": {"origin_choice": 2, "cell": {"a": 4.733, "b": 14.148, "c": 10.378}, "sites": [["Sr", "2a", 0.25, 0.25, 0.2349], ["Sr", "4e", 0.25, 0.5521, 0.2578], ["Ag", "2a", 0.25, 0.25, 0.7172], ["Ag", "4e", 0.25, 0.1349, 0.9526], ["Ag", "4e", 0.25, 0.5914, 0.639], ["In", "2b", 0.25, 0.75, 0.0804], ["In", "2b", 0.25, 0.75, 0.4648], ["In", "4e", 0.25, 0.1016, 0.5153], ["In", "4e", 0.25, 0.5709, 0.9145]], "relaxed_in": "r²SCAN", "before_relaxation": {"source": "a calculated one from the Alexandria database", "space_group": "Pmmn", "origin_choice": 2, "cell": {"a": 4.745, "b": 14.209, "c": 10.587}, "sites": [["Sr", "2a", 0.25, 0.25, 0.2369], ["Sr", "4e", 0.25, 0.5523, 0.2564], ["Ag", "2a", 0.25, 0.25, 0.716], ["Ag", "4e", 0.25, 0.1354, 0.9535], ["Ag", "4e", 0.25, 0.5931, 0.6422], ["In", "2b", 0.25, 0.75, 0.0826], ["In", "2b", 0.25, 0.75, 0.4652], ["In", "4e", 0.25, 0.0999, 0.5165], ["In", "4e", 0.25, 0.5712, 0.9136]]}}, "notes_on_the_results": {"notes": ["No lower state came from starting with parallel spins."]}, "run_times": {"relaxation_and_ground_state": ["The learned potential PET-MAD, first guess at the structure, which DFT may not use (28 atoms): 12 s on 4 vCPUs (Intel Xeon).", "r²SCAN single point (28 atoms, 16 k-points, spin-polarised): 57 s on 4 vCPUs (Intel Xeon).", "r²SCAN single point, 4 runs (28 atoms): from 18 s (60 k-points, light settings) to 41 s (60 k-points, spin-polarised, light settings) on 16 vCPUs (Intel Xeon), summing to 2.1 min.", "r²SCAN relaxation, 2 runs (28 atoms, 6 steps): 53 s (60 k-points) and 3.9 min (144 k-points) on 16 vCPUs (Intel Xeon).", "r²SCAN single point with band energies (28 atoms, 72 k-points, bands at 85 k-points): 2.0 min on 16 vCPUs (Intel Xeon).", "Together these used 2.5 vCPU-hours."]}}